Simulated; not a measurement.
{"formula": "Ba2V3O8(OH)", "space_group": "P2_1/m", "property": "band gap", "method": {"name": "HSE06, without phonons or spin–orbit coupling", "program": "dft", "known_error": "In our tests on seven magnetic oxides of Ti or V, HSE06's gap was 0.9 to 2.2 eV wider than the measured one."}, "notes": ["Excitations within a partly filled d shell can absorb light far below this gap.", "Coordinates of k are in the reciprocal axes of the conventional cell.", "The remaining notes are on the crystal's structure and ground state.", "r²SCAN+U can choose the wrong magnetic order, or give one to a crystal that really has none."], "structure": {"cell": {"a": 7.887, "b": 6.154, "c": 9.18, "beta": 112.9}, "sites": [["Ba", "2e", 0.2624, 0.25, 0.7546], ["Ba", "2e", 0.6778, 0.25, 0.5878], ["V", "2a", 0, 0, 0], ["V", "2e", 0.0484, 0.25, 0.3339], ["V", "2e", 0.4361, 0.25, 0.1711], ["O", "2e", 0.1934, 0.25, 0.0483], ["O", "2e", 0.2699, 0.25, 0.4577], ["O", "2e", 0.5516, 0.25, 0.0507], ["O", "2e", 0.8243, 0.25, 0.9357], ["O", "2e", 0.9228, 0.25, 0.4447], ["O", "4f", 0.0071, 0.0125, 0.2189], ["O", "4f", 0.498, 0.03, 0.2909], ["H", "2e", 0.7229, 0.25, 0.9731]], "relaxed_in": "r²SCAN+U (U = 1 eV on V)", "starting_structure": "a measured one from the Crystallography Open Database"}, "values": {"band_gap_eV": 3.14, "gap_type": "indirect", "valence_top_at": "zone-boundary point k = (0, 0.5, 0)", "conduction_bottom_at": "Γ", "least_direct_gap_eV": 3.17, "least_direct_gap_at": "Γ", "sizes_of_the_largest_moments_within_atomic_spheres_μB": {"V": 1.53}}, "ground_state": {"method": "r²SCAN+U", "program": "dft", "energy_above_hull_meV_per_atom": 0, "band_gap_eV": 1.65, "magnetic_order": "antiferromagnetic"}, "run_times": {"this_property": ["HSE06 single point with band energies (30 atoms, 24 k-points, bands at 5 k-points, spin-polarised): 2.9 min on 16 vCPUs (AMD EPYC)."]}}